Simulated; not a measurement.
{"formula": "UBi2", "space_group": "P4/nmm", "property": "band gap", "method": {"name": "HSE06, without phonons or spin–orbit coupling", "program": "dft", "known_error": "In our tests HSE06 closed several narrow gaps, of up to 0.3 eV, and an optical one of 0.75 eV. A zero can also be false where the real crystal has a lower symmetry."}, "notes": ["The run keeps the crystal's symmetry, so it could miss a gap that needs orbitals or charges to order.", "The remaining notes are on the crystal's structure and ground state.", "A partly filled 5f shell has several states in r²SCAN, and a calculation can end in one that is up to 0.1 eV per atom above the lowest, with another gap and another ranking of the magnetic orders. In our tests, r²SCAN's volumes for metals with moments on uranium ran from 4% too small to 7% too large.", "DFT can miss strong correlation in the 5f bands of uranium, so the real states at the Fermi level may be quite different.", "r²SCAN+rVV10 can give a metal moments that are too large, or that the real one lacks, and can choose the wrong order."], "caution": "The crystal's structure or ground state is in some doubt; see the notes after the results.", "values": {"band_gap_eV": 0.0}, "measured": ["Measured: band gap 0 eV (a metal, no gap)."], "structure": {"origin_choice": 2, "cell": {"a": 4.475, "c": 9.093}, "sites": [["U", "2c", 0.25, 0.25, 0.2848], ["Bi", "2a", 0.75, 0.25, 0], ["Bi", "2c", 0.25, 0.25, 0.6431]], "relaxed_in": "r²SCAN+rVV10", "starting_structure": "a measured one from the Crystallography Open Database"}, "ground_state": {"method": "r²SCAN+rVV10", "program": "dft", "energy_above_hull_meV_per_atom": 0, "band_gap_eV": 0.0, "band_gap_with_spin_orbit_eV": 0.0, "magnetic_order": "antiferromagnetic"}, "notes_on_the_results": {"notes": ["The remaining notes are on the crystal's structure and ground state.", "The ground state's moments on uranium are the spins alone, without the orbital moments that spin–orbit coupling brings. The real moments on uranium, and their order, may be quite different, and in many such metals they vanish.", "In its magnetic order, a distortion strains the crystal by up to 1.7% and shifts atoms by up to 0.02 Å, which is averaged out in the structure that is given."]}, "run_times": {"this_property": ["HSE06 single point with band energies (12 atoms, 48 k-points, bands at 14 k-points, spin-polarised): 31 min on 16 vCPUs (AMD EPYC).", "HSE06 single point with band energies (12 atoms, 48 k-points, bands at 14 k-points, spin-polarised): 25 min on 32 vCPUs (AMD EPYC).", "PBEsol+U single point, 3 runs (12 atoms, 8 k-points, spin-polarised): 20 to 33 s each on 4 vCPUs (AMD EPYC), summing to 73 s.", "PBEsol+U search for the lowest filling of the orbitals (12 atoms, 8 k-points, spin-polarised, light settings): 21 s on 4 vCPUs (AMD EPYC).", "Together these used 22 vCPU-hours."]}}